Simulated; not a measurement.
{"fragment": "SiCl2I", "formula": "SiCl2I", "face": "TiSi(210)", "about": "Part of a network of reactions for the thermal atomic layer deposition of TiSi on itself. The slab was cut from the crystal at rev-vdW-DF2's lattice (a = 6.520, b = 3.632, c = 4.994 Å), and is 8.2 Å thick, with its lowest 56% of atoms held and Si outermost. In rev-vdW-DF2 it had the lowest surface energy of 38 endings of 9 low-index faces that aren't polar, each in its smallest cell, at chemical potentials midway between those of the film's equilibria with its two neighbouring solids. In rev-vdW-DF2's tests of this slab with Cl, CO and an adatom, a finer k-mesh than the energies' moved an energy of adsorption by up to 0.005 eV (0.3%), a wider cell (where the site was the same) by 0.006 eV (0.4%), and more held layers by 0.03 eV (1.6%), where the percentages are of those energies' mean size.", "method": "Plane-wave PAW DFT. rev-vdW-DF2 made the structures and vibrations, from starts that learned potentials proposed, and r²SCAN+rVV10, optB88-vdW and RPBE are single points on those structures. optB88-vdW is close kin to rev-vdW-DF2, so their agreement shows little, and RPBE has no dispersion, so it binds large fragments too weakly. A star marks what is adsorbed. Each fragment is alone in its cell on a clean face, where a film that grows is crowded and rough. Energies are electronic, with no zero-point energy unless they say so. The slab is Ti32Si32, with its lowest 36 atoms held, in a cell of 0.97 nm² by 25 Å, with a dipole correction. Its k-mesh is 2×2 shifted for structures and 3×3 shifted for energies, which are extrapolated from a Gaussian smearing of 0.2 eV. Each energy had a search for lower electronic states. rev-vdW-DF2's also tested for a magnet, and the other methods have spin only where it found one. Free molecules and solids were relaxed in rev-vdW-DF2 too, in cells and meshes of their own, and each method has one cutoff for them and the slab. Atoms count as bonded within 1.22 times the sum of their covalent radii plus 0.1 Å, and hollows of different stacking aren't told apart. Wavenumbers are with the slab held still, so by the reduced mass the stretch of a bond to one of its atoms is too low, by up to about half where that atom is much the lighter.", "search": "The learned potential PET-MAD relaxed 112 starts, which were made by docking it at random sites. It then tried 64 changes to the lowest. Another learned potential relaxed 144 more starts. DFT relaxed 5 of the proposed structures.", "known_errors": ["Against 9 binding energies of H, O and small molecules on Ru, Rh and Ir, derived from measurements, the mean absolute error was 0.33 eV (29% of the mean size) in rev-vdW-DF2, 0.49 (43%) in r²SCAN+rVV10, 0.33 (29%) in optB88-vdW and 0.29 (25%) in RPBE. In rev-vdW-DF2, all of them were too strong. RPBE's error is mostly that of NH₃ and two alkanes, which it binds too weakly or not at all. In rev-vdW-DF2, 7 differences between them of over 0.2 eV (0.61 on average) were 25% off, and 100% had the right sign. So rev-vdW-DF2 missed our pass mark (0.2 eV and 25%, with differences under 50% off and 85% right in sign). Trends between faces are barely tested. No measured case had a halogen, a precursor or a large ligand, or was on Mo or a compound.", "A random 75 early fragments were searched again, about three times as hard and from another seed. In rev-vdW-DF2 that found a state over 0.1 eV lower (3% of a mean formation energy) in 6 of them, by at most 0.8 eV. The larger ones among them had had about 50 to 65 starts on PET-MAD, where later ones have 112."], "first_starts_that_became_something_else_on_PET-MAD": {"SiCl2* + I*": 18, "SiClI* + Cl*": 5, "SiCl* + Cl* + I*": 2}, "formation_energy_eV": {"reaction": "2 HCl(g) + SiH4(g) + HI(g) → SiCl2I* + 3.5 H2(g)", "rev-vdW-DF2": -4.18, "r²SCAN+rVV10": -4.14, "optB88-vdW": -4.26, "RPBE": -2.74, "range": "1.52 eV, 40% of their mean size (0.12 eV without RPBE)", "signs": "agree"}, "in_rev-vdW-DF2": {"bonded": "Si to 1 Ti; Cl to 1 Ti; I to 1 Ti", "bonds_to_the_slab_Å": {"Si2–Ti(s)": [2.49], "Cl3–Ti(s)": [2.51], "I4–Ti(s)": [2.89]}, "own_bonds_Å": {"Cl1–Si2": 2.1, "Si2–Cl3": 2.28, "Si2–I4": 2.74}, "bader_charge_e": -0.73, "bader_charges_e": {"Cl1": -0.73, "Si2": 1.11, "Cl3": -0.7, "I4": -0.41}, "work_function_eV": {"clean": 4.59, "with_it": 5.05}, "d_band_centre_of_the_bonded_atoms_when_clean_eV": 1.03, "largest_move_of_a_slab_atom_Å": 0.19, "wavenumbers_cm-1": "40 43 55 84 92 111 127 173 189 223 319 481", "poses_and_their_eV_above_it_on_the_structures_mesh": [["Si to 1 Ti; Cl to 1 Ti; I to 1 Ti", 0.0], ["Si to 1 Ti; Cl to 1 Ti; I to 1 Ti", 0.03], ["Cl to 1 Ti (×2); Si to 1 Ti", 0.15]], "structure_Å": "Cl1 0.00 0.00 3.22; Si2 -1.04 -0.88 1.62; Cl3 -3.14 -0.22 2.19; I4 -1.36 -3.43 2.57; Ti(s) -0.52 -0.83 -0.82; Ti(s) -3.37 0.41 -0.23; Ti(s) -1.13 -3.99 -0.26"}, "doubts": ["Some of these results are doubtful; see the notes after them."], "notes_on_the_results": {"doubts": ["In DFT 2 of its 5 starts didn't stay whole, and the lowest of those became SiCl2* + I*, so this minimum may be a high and short-lived one, whose energy is no guide to how strongly the face binds it."]}, "run_times": ["a search for a fragment's poses with the learned potential PET-MAD (68 atoms): 312 s on 16 vCPUs (Intel Xeon).", "relaxations with a learned potential, and not DFT (68 atoms): 18 s on one shared H100.", "rev-vdW-DF2 relaxation of a slab, 6 runs (64 to 68 atoms): 52 to 121 s each on 16 vCPUs (AMD EPYC, Intel Xeon).", "rev-vdW-DF2 single point on a slab, with a search for lower electronic states, 3 runs (64 to 68 atoms): 60 to 846 s each on 16 vCPUs (AMD EPYC, Intel Xeon).", "r²SCAN+rVV10 single point on a slab, with a search for lower electronic states, 2 runs (64 to 68 atoms): 307 to 346 s each on 16 vCPUs (Intel Xeon).", "optB88-vdW single point on a slab, with a search for lower electronic states, 2 runs (64 to 68 atoms): 34 to 72 s each on 16 vCPUs (AMD EPYC, Intel Xeon).", "RPBE single point on a slab, with a search for lower electronic states, 2 runs (64 to 68 atoms): 32 to 70 s each on 16 vCPUs (Intel Xeon).", "rev-vdW-DF2 force constants of an adsorbate by finite differences in the DFT code (68 atoms): 470 s on 16 vCPUs (Intel Xeon)."]}